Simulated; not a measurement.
{"formula": "Sc3RuGaAl2Ge2", "space_group": "Amm2", "property": "relaxed structure and formation energy", "method": {"name": "r²SCAN", "program": "dft", "known_error": "On alloys and other crystals with few anions or none in our tests, it missed measured formation enthalpies by 0.05 eV per atom and volumes by 1.5% on average. Its competing phases and elements may have used any of our builds. Put on one zero, their energies agreed within 0.13 meV per atom in nine of ten, but about one magnetic run in fifty ended in another state."}, "notes": ["A learned potential took the relaxation's first steps, and DFT finished it. No distortion of lower symmetry was looked for, except any that an order of spins or orbitals brings, so the crystal may be unstable against one.", "The hull is built from a list of measured and predicted phases of these elements, in the same method. Most of those were relaxed by a learned potential and then loosely by DFT, which in a few left the potential's cell as it was.", "In our tests the cohesive energies of 22 transition metals missed by 0.4 eV per atom on average, and a compound carries its elements' errors in proportion.", "The states at the Fermi level are averaged over about 0.1 eV.", "A label such as Sc1 counts that element's sites, in the structure's order.", "Our list of phases has no other structure of this formula, so none was compared."], "values": {"formation_energy_eV_per_atom": -0.824, "energy_above_hull_meV_per_atom": 14, "cohesive_energy_eV_per_atom": 4.84, "band_gap_eV": 0.0, "states_at_fermi_level_per_eV_per_atom": 0.23, "unenhanced_sommerfeld_coefficient_mJ_per_K2_per_mol_of_atoms": 0.55, "density_g_per_cm3": 5.36, "volume_Å3_per_atom": 17.38, "magnetic_order": "none", "dimensions_of_bonding": 3, "is_polar": true, "nearest_neighbours_Å": {"Ru–Al": 2.55, "Al–Ge": 2.6, "Ru–Ga": 2.6, "Sc–Ru": 2.76}, "neighbours": {"Sc1": "1 Ru at 2.76 Å, 4 Ge at 2.86 Å, 2 Ga at 3.07 Å, 4 Al at 3.16 Å and 4 Sc at 3.45 Å", "Sc2": "1 Ru at 2.79 Å, 4 Ge (2 at 2.85 and 2 at 2.86 Å), 4 Al (2 at 3.09 and 2 at 3.18 Å), 2 Ga at 3.16 Å and 4 Sc (2 at 3.45 and 2 at 3.46 Å)", "Ru": "4 Al at 2.55 Å, 2 Ga at 2.60 Å and 3 Sc (1 at 2.76 and 2 at 2.79 Å)", "Ga": "2 Ru at 2.60 Å, 2 Ge at 2.61 Å, 2 Al at 2.72 Å and 6 Sc (2 at 3.07 and 4 at 3.16 Å)", "Al": "2 Ru at 2.55 Å, 2 Ge at 2.60 and 2.61 Å, 1 Al at 2.67 Å, 1 Ga at 2.72 Å and 6 Sc (2 at 3.09, 2 at 3.16 and 2 at 3.18 Å)", "Ge": "2 Al at 2.60 and 2.61 Å, 1 Ga at 2.61 Å and 6 Sc (2 at 2.85 and 4 at 2.86 Å)"}, "shortest_distances_of_other_pairs_Å": {"Ge–Ge": 3.83}, "lowest_mixture_of_other_formulas": [{"formula": "Sc11Ga2Ge8", "space_group": "I4/mmm", "share_of_atoms": 0.583, "formation_energy_eV_per_atom": -0.907, "structure_is_by_analogy": true}, {"formula": "RuAl2", "space_group": "Fddd", "share_of_atoms": 0.333, "formation_energy_eV_per_atom": -0.769, "structure_is_from": "the Materials Project"}, {"formula": "ScGa2", "space_group": "Imma", "share_of_atoms": 0.083, "formation_energy_eV_per_atom": -0.624, "structure_is_from": "the Materials Project"}], "energy_above_that_mixture_meV_per_atom": 14}, "structure": {"cell": {"a": 4.084, "b": 11.486, "c": 6.668}, "sites": [["Sc", "2a", 0, 0, 0], ["Sc", "4d", 0, 0.2089, 0.3713], ["Ru", "2a", 0, 0, 0.5858], ["Ga", "2b", 0.5, 0, 0.344], ["Al", "4e", 0.5, 0.1161, 0.6994], ["Ge", "4e", 0.5, 0.1681, 0.0801]], "relaxed_in": "r²SCAN", "before_relaxation": {"source": "a calculated one from the Open Quantum Materials Database", "space_group": "Amm2", "cell": {"a": 4.098, "b": 11.541, "c": 6.706}, "sites": [["Sc", "2a", 0, 0, 0], ["Sc", "4d", 0, 0.2088, 0.3713], ["Ru", "2a", 0, 0, 0.5862], ["Ga", "2b", 0.5, 0, 0.3433], ["Al", "4e", 0.5, 0.1165, 0.7004], ["Ge", "4e", 0.5, 0.1683, 0.0799]]}}, "notes_on_the_results": {"notes": ["The formation energy is relative to hcp Sc (ferromagnetic in r²SCAN, unlike the real metal; the moments lower that metal by about 40 meV per Sc atom), hcp Ru, α-Ga, fcc Al and diamond Ge.", "No lower state came from starting with parallel spins.", "It has no gap, as the valence and conduction bands overlap, by at least 0.62 eV."]}, "run_times": {"relaxation_and_ground_state": ["The learned potential PET-MAD, first guess at the structure, which DFT may not use (9 atoms): 10 s on 4 vCPUs (Intel Xeon).", "r²SCAN single point, 5 runs (9 atoms): from 12 s (224 k-points, light settings) to 34 s (576 k-points) on 4 vCPUs (AMD EPYC), summing to 1.7 min.", "r²SCAN relaxation, 2 runs (9 atoms): 12 s (240 k-points, 5 steps) and 16 s (576 k-points, 4 steps) on 16 vCPUs (AMD EPYC).", "r²SCAN single point with band energies, 2 runs (9 atoms, 288 k-points): 11 s (bands at 246 k-points) and 20 s (bands at 783 k-points) on 16 vCPUs (AMD EPYC).", "r²SCAN single point with band energies (9 atoms, 288 k-points, bands at 15 k-points): 16 s on 4 vCPUs (AMD EPYC).", "Together these used 24 vCPU-minutes."]}}